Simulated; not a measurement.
{"formula": "Ag5Zn", "space_group": "P-62m", "property": "electric field gradients and quadrupole couplings", "method": {"name": "r²SCAN", "program": "dft", "known_error": "In our tests on 74 crystals, 83 quadrupole couplings of various elements lay typically 10% from the measured ones, and within 25% four times in five, though small ones can be far off."}, "notes": ["The gradients are for atoms at rest. Vzz is the tensor's principal value of largest size. A coupling is the size of eQVzz/h, for the isotope's tabulated quadrupole moment Q (Stone, IAEA, INDC(NDS)-0833, 2021). A site's number counts its element's sites in the structure's order."], "caution": "Some of these results are doubtful; see the notes after them.", "structure": {"cell": {"a": 4.984, "c": 4.672}, "sites": [["Ag", "2c", "1/3", "2/3", 0], ["Ag", "3g", 0.3266, 0, 0.5], ["Zn", "1a", 0, 0, 0]], "relaxed_in": "r²SCAN", "starting_structure": "a calculated one, made by putting other elements into a structure from the Materials Project or the Crystallography Open Database and relaxing it with the learned potential PET-OMat"}, "values": {"sites": {"Ag1": {"Vzz_1e21_V_per_m2": -0.55, "asymmetry": 0.0}, "Ag2": {"Vzz_1e21_V_per_m2": 0.46, "asymmetry": 0.87}, "Zn": {"Vzz_1e21_V_per_m2": -0.21, "asymmetry": 0.0, "Vzz_axis": "along c", "isotope": "67Zn", "quadrupole_coupling_size_MHz": 0.615, "highest_NQR_line_MHz": 0.184}}}, "ground_state": {"method": "r²SCAN", "program": "dft", "energy_above_hull_meV_per_atom": 13, "magnetic_order": "none"}, "notes_on_the_results": {"notes": ["At Zn, a coarser mesh of k-points changes the gradient by 22%.", "At Ag1 and Ag2, a coarser mesh of k-points may change the gradient by up to a quarter, or by 0.04 × 10²¹ V/m² where it is small.", "Where the asymmetry is near 1, Vzz's sign and axis say little."]}, "run_times": {"this_property": ["r²SCAN single point with electric field gradients (6 atoms, 5,202 k-points): 19 s on 16 vCPUs (AMD EPYC).", "r²SCAN single point with electric field gradients (6 atoms, 2,366 k-points): 25 s on 4 vCPUs (AMD EPYC).", "Together these used 6.7 vCPU-minutes."]}}